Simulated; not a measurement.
{"material": "amorphous SiO₂/largely crystalline HfO₂ with an oxide layer of 75% Dy and 25% Cs", "family": "dipole layers between amorphous silica and largely crystalline hafnia", "design": {"dopant": "Dy", "codopant": "Cs", "share": 25}, "added_cations_1e14_per_cm2": {"Cs": 1.81, "Dy": 5.44}, "method": "Learned potentials made this structure. NEP89 quenched the two films, and PET-MAD relaxed them, and then, with every mass set to 25 u, melted the middle of the stack at 5000 K, held it at 3200 K for 4.5 ps, cooled it to 1400 K in 9 ps and then to 100 K, and relaxed it. r²SCAN in our DFT code at 500 eV (PAW, Γ point, dipole correction) then relaxed it for up to 12 steps, towards 0.12 eV/Å. Atoms tagged 0 stayed where the potentials put them, and those tagged 2 moved as one body. The undoped stacks' and crystalline oxides' values were calculated beforehand in our DFT code, with the same PAW files. A threshold shift is the vacuum step of a blank, which is the same stack with a layer of HfO₂, less this stack's. The learned potential is poor for open 4f shells, so it melted Y in place of Dy, and only the DFT relaxation tells the two apart. There Dy is trivalent, with its 4f electrons held in the core, so their levels are left out of the gap.", "check_against_measurements": "This method missed its check: for six elements, differences between mean shifts were 0.32 V off, where 0.25 was allowed and predicting no change gives 0.44. That supports a large change's direction, and not its size. The other quantities are unchecked. No measured shift was compared for Cs. Measured with Dy alone, in other stacks: about −0.25 V from a 1 nm cap, of which an unknown share reached the interface (Van Elshocht et al., Journal of Vacuum Science and Technology B 27, 209, 2009).", "limits": "There is no silicon channel, gate metal or fixed charge, and the layer was put at the interface by hand. The potentials have no explicit long-range electrostatics. PET-MAD's energies favour large dipoles more than r²SCAN's do, so it probably exaggerates differences between layers. The slab's free faces can set its gap. The melt's height is fixed by an assumed volume for each oxide, which the added thickness mostly repeats.", "note": "This is one small glass. Its step scatters from glass to glass by 0.6 to 1.2 V, depending on the layer, so only the mean of many is a prediction. A state's shares are as our DFT code divides it among the atoms, and another division would give other shares.", "caution": "Some of these results are doubtful; see the notes after them.", "zero_of_the_shifts": "The blank only adds HfO₂ to HfO₂, which should shift nothing, yet its vacuum step lies 0.26 ± 0.05 V from that of the stack with no layer, for an unknown cause. So the zero of these shifts is unsure by about that much, and those from the blank were mostly more negative than the measured ones.", "threshold_shift_of_all_cells_V": {"mean": -0.76, "standard_error": 0.079, "cells": 125, "mean_from_the_stack_with_no_layer": -0.489}, "r2SCAN": {"vacuum_step_hafnia_less_silica_eV": -0.875, "slab_gap_eV": 3.914, "highest_filled_state_shares": {"O": 0.94, "Si": 0.0, "Hf": 0.05, "Dy": 0.0, "Cs": 0.0}, "lowest_empty_state_shares": {"O": 0.44, "Si": 0.01, "Hf": 0.5, "Dy": 0.01, "Cs": 0.04}, "threshold_shift_V": -0.748, "largest_force_left_eV_per_angstrom": 0.092, "dopants": {"Cs": {"effective_coordination_number": 6.18, "oxygen_bond_angstrom": 3.207, "share_of_its_oxygens_on_Si": 0.56, "share_of_its_oxygens_on_Hf": 0.56}, "Dy": {"effective_coordination_number": 5.21, "oxygen_bond_angstrom": 2.229, "share_of_its_oxygens_on_Si": 0.65, "share_of_its_oxygens_on_Hf": 0.43}}, "Si_O_Si_bridges": 40, "oxygens_on_one_Si": 16, "O_O_bonds": 0}, "structure_from_the_learned_potentials": {"cell_angstrom": [10.5, 10.5, 29.0], "elements": "O Si O Si O O O Si Si Si Si O O O O O O O Si O O O O O O O O Si Si O O O Si Si Si Si O O O O O Si O Si Si O O Si O O O Si Si Si O O Si O O O O O O O O O O Si Si O O Si O O O O Hf O Hf O Hf O O O O O O O Hf O O O O Hf O Hf Hf Hf Hf Hf O O O O O O O O Hf Hf O O O O O O O O Hf Hf O O Hf O Hf O O Hf O Hf O Hf O O Hf O Hf O Hf Hf O Hf O O O Dy O Dy O Dy Dy O Cs Dy O O Dy O Cs O O O", "tags": "111000110111011110001100110111010010110011110001111000000001000001000001122112111111121221121221221122221211112111222112122222222112112122121122111111111111111111", "positions_angstrom": [[0.596, 3.625, 11.437], [4.756, 3.752, 12.685], [7.1, 2.475, 9.864], [8.991, 2.382, 6.17], [5.299, 9.043, 7.069], [9.316, 6.219, 5.084], [0.737, 8.217, 13.415], [4.868, 1.353, 16.547], [4.609, 7.704, 7.652], [2.144, 3.373, 10.929], [7.127, 3.942, 10.567], [1.323, 10.484, 9.951], [9.418, 9.768, 7.431], [9.84, 10.23, 11.853], [7.132, 5.219, 9.547], [2.656, 6.794, 11.157], [4.15, 5.319, 9.471], [3.86, 3.095, 7.957], [1.38, 1.75, 6.529], [6.755, 5.609, 5.076], [4.792, 2.238, 13.161], [4.472, 7.805, 9.256], [10.026, 8.776, 5.083], [5.055, 3.831, 5.817], [7.209, 8.408, 12.116], [9.11, 0.796, 9.518], [8.08, 2.36, 7.524], [4.062, 6.699, 10.396], [9.932, 4.796, 11.12], [4.719, 9.549, 12.175], [10.437, 7.407, 7.281], [5.132, 4.702, 13.953], [5.292, 5.45, 5.75], [2.692, 6.386, 6.101], [2.54, 0.843, 9.268], [8.342, 5.941, 8.709], [5.166, 6.896, 11.597], [9.671, 5.485, 9.625], [0.071, 2.704, 6.442], [8.96, 0.892, 5.465], [1.956, 4.096, 9.502], [1.341, 9.031, 14.684], [3.166, 4.024, 12.072], [10.216, 10.345, 10.318], [9.948, 10.167, 5.933], [8.339, 5.241, 7.269], [8.464, 3.611, 5.251], [7.747, 1.41, 8.811], [3.499, 2.134, 16.232], [0.333, 9.121, 15.956], [5.834, 4.038, 11.511], [4.161, 2.634, 6.435], [5.199, 0.071, 7.584], [8.218, 5.172, 5.65], [0.951, 0.298, 5.93], [2.693, 2.35, 5.763], [10.4, 7.28, 5.65], [2.547, 5.174, 7.194], [3.906, 0.121, 8.562], [10.038, 8.758, 9.787], [8.208, 7.57, 8.55], [5.4, 6.366, 7.117], [3.919, 6.022, 5.066], [6.625, 0.3, 8.291], [1.715, 1.569, 8.092], [2.798, 1.898, 10.554], [4.995, 1.237, 6.458], [9.597, 8.398, 8.281], [3.162, 4.442, 8.522], [3.12, 7.67, 6.995], [1.366, 6.71, 5.249], [5.643, 8.26, 12.412], [2.545, 7.909, 15.056], [1.787, 9.718, 23.929], [1.788, 6.22, 23.934], [2.42, 5.27, 15.055], [3.643, 4.728, 19.633], [1.786, 2.718, 23.93], [1.106, 9.554, 18.352], [10.184, 6.147, 20.246], [9.313, 1.003, 19.73], [2.714, 6.465, 19.977], [5.173, 6.29, 16.314], [5.266, 6.246, 20.086], [7.562, 7.518, 19.106], [4.192, 4.47, 21.92], [1.956, 10.463, 14.339], [9.442, 4.476, 21.919], [2.938, 7.969, 23.505], [5.339, 9.724, 20.277], [0.192, 9.631, 20.246], [9.446, 7.968, 21.92], [8.581, 7.592, 14.378], [2.935, 0.968, 23.502], [6.713, 0.971, 22.116], [1.849, 6.432, 16.632], [0.352, 9.718, 22.4], [5.603, 6.22, 22.404], [3.9, 8.039, 19.738], [9.286, 7.986, 19.901], [9.439, 0.975, 21.917], [1.467, 4.47, 22.115], [9.479, 9.722, 23.868], [9.477, 2.723, 23.87], [4.996, 0.696, 18.074], [9.48, 6.22, 23.876], [5.505, 2.486, 20.235], [10.237, 8.111, 18.179], [6.69, 2.831, 18.668], [9.103, 7.762, 16.299], [6.717, 4.471, 22.114], [5.204, 4.388, 18.255], [0.12, 2.793, 20.193], [2.775, 9.899, 19.56], [4.189, 0.97, 21.92], [7.04, 6.22, 23.933], [4.23, 9.721, 23.878], [2.98, 2.777, 19.664], [6.363, 6.184, 18.132], [8.184, 0.97, 23.502], [2.636, 8.149, 17.665], [4.23, 6.218, 23.873], [8.189, 7.969, 23.504], [1.472, 7.969, 22.114], [2.935, 4.468, 23.504], [7.036, 2.722, 23.931], [6.72, 7.968, 22.116], [5.599, 2.721, 22.404], [7.038, 9.719, 23.93], [3.938, 1.092, 19.861], [6.044, 2.497, 16.556], [5.6, 9.719, 22.405], [8.199, 9.782, 20.046], [7.682, 1.05, 18.351], [0.35, 2.72, 22.401], [2.691, 4.99, 17.74], [8.187, 4.47, 23.503], [1.464, 0.969, 22.113], [9.37, 4.298, 19.924], [0.352, 6.221, 22.404], [8.142, 2.683, 20.142], [6.788, 9.648, 18.625], [4.194, 7.976, 21.923], [4.226, 2.72, 23.872], [7.649, 9.116, 16.88], [6.709, 6.264, 14.605], [10.484, 6.194, 16.368], [9.322, 8.1, 12.298], [0.117, 0.74, 18.181], [3.864, 0.416, 13.519], [4.482, 8.402, 16.102], [4.963, 0.071, 15.509], [7.742, 0.48, 14.204], [1.894, 6.341, 13.096], [5.265, 8.152, 18.17], [5.467, 7.93, 14.056], [4.175, 4.25, 16.097], [8.493, 4.083, 11.484], [0.668, 2.683, 16.116], [7.686, 6.305, 16.552], [7.793, 4.616, 18.62], [10.309, 5.994, 12.142]]}, "structure_after_r2SCAN": {"cell_angstrom": [10.5, 10.5, 29.0], "elements": "O Si O Si O O O Si Si Si Si O O O O O O O Si O O O O O O O O Si Si O O O Si Si Si Si O O O O O Si O Si Si O O Si O O O Si Si Si O O Si O O O O O O O O O O Si Si O O Si O O O O Hf O Hf O Hf O O O O O O O Hf O O O O Hf O Hf Hf Hf Hf Hf O O O O O O O O Hf Hf O O O O O O O O Hf Hf O O Hf O Hf O O Hf O Hf O Hf O O Hf O Hf O Hf Hf O Hf O O O Dy O Dy O Dy Dy O Cs Dy O O Dy O Cs O O O", "tags": "111000110111011110001100110111010010110011110001111000000001000001000001122112111111121221121221221122221211112111222112122222222112112122121122111111111111111111", "positions_angstrom": [[0.502, 3.501, 11.334], [4.67, 3.648, 12.501], [7.083, 2.454, 9.831], [8.991, 2.382, 6.17], [5.299, 9.043, 7.069], [9.316, 6.219, 5.084], [0.64, 8.164, 13.147], [4.728, 1.172, 16.147], [4.609, 7.704, 7.652], [2.067, 3.315, 10.863], [7.07, 3.929, 10.493], [1.316, 10.445, 9.916], [9.418, 9.768, 7.431], [9.809, 10.226, 11.822], [7.111, 5.228, 9.509], [2.677, 6.788, 11.059], [4.167, 5.304, 9.429], [3.86, 3.095, 7.957], [1.38, 1.75, 6.529], [6.755, 5.609, 5.076], [4.751, 2.12, 12.883], [4.495, 7.808, 9.24], [10.026, 8.776, 5.083], [5.055, 3.831, 5.817], [7.165, 8.555, 11.837], [9.119, 0.795, 9.488], [8.08, 2.36, 7.524], [4.09, 6.676, 10.347], [9.874, 4.715, 11.068], [4.585, 9.427, 11.899], [10.437, 7.407, 7.281], [5.048, 4.556, 13.772], [5.292, 5.45, 5.75], [2.692, 6.386, 6.101], [2.532, 0.806, 9.245], [8.342, 5.941, 8.709], [5.241, 6.806, 11.499], [9.658, 5.436, 9.585], [0.071, 2.704, 6.442], [8.96, 0.892, 5.465], [1.927, 4.08, 9.461], [1.254, 8.948, 14.413], [3.076, 3.983, 11.981], [10.213, 10.346, 10.304], [9.948, 10.167, 5.933], [8.339, 5.241, 7.269], [8.464, 3.611, 5.251], [7.75, 1.397, 8.798], [3.37, 1.96, 15.808], [0.247, 8.998, 15.684], [5.728, 4.019, 11.342], [4.161, 2.634, 6.435], [5.199, 0.071, 7.584], [8.218, 5.172, 5.65], [0.951, 0.298, 5.93], [2.693, 2.35, 5.763], [10.4, 7.28, 5.65], [2.547, 5.174, 7.194], [3.906, 0.121, 8.562], [10.051, 8.75, 9.774], [8.208, 7.57, 8.55], [5.4, 6.366, 7.117], [3.919, 6.022, 5.066], [6.625, 0.3, 8.291], [1.715, 1.569, 8.092], [2.762, 1.856, 10.53], [4.995, 1.237, 6.458], [9.597, 8.398, 8.281], [3.162, 4.442, 8.522], [3.12, 7.67, 6.995], [1.366, 6.71, 5.249], [5.64, 8.261, 12.206], [2.454, 7.803, 14.74], [1.625, 9.506, 23.511], [1.626, 6.009, 23.515], [2.381, 5.162, 14.774], [3.518, 4.514, 19.276], [1.623, 2.506, 23.511], [0.959, 9.376, 17.945], [10.049, 5.934, 19.838], [9.163, 0.806, 19.316], [2.587, 6.248, 19.606], [5.071, 6.151, 15.978], [5.134, 6.044, 19.7], [7.448, 7.319, 18.719], [4.03, 4.259, 21.501], [1.852, 10.388, 14.095], [9.28, 4.264, 21.5], [2.776, 7.757, 23.086], [5.186, 9.532, 19.871], [0.046, 9.431, 19.823], [9.283, 7.756, 21.502], [8.471, 7.432, 14.046], [2.772, 0.757, 23.084], [6.551, 0.759, 21.698], [1.74, 6.255, 16.341], [0.19, 9.507, 21.982], [5.441, 6.008, 21.986], [3.738, 7.846, 19.335], [9.168, 7.779, 19.495], [9.277, 0.763, 21.499], [1.305, 4.259, 21.697], [9.316, 9.511, 23.45], [9.314, 2.511, 23.451], [4.8, 0.448, 17.638], [9.318, 6.008, 23.457], [5.354, 2.278, 19.818], [10.173, 7.842, 17.794], [6.555, 2.654, 18.284], [8.995, 7.546, 15.955], [6.555, 4.26, 21.695], [5.072, 4.205, 17.882], [-0.027, 2.575, 19.784], [2.615, 9.712, 19.174], [4.026, 0.758, 21.501], [6.877, 6.008, 23.514], [4.067, 9.509, 23.459], [2.834, 2.568, 19.265], [6.233, 6.006, 17.766], [8.022, 0.759, 23.083], [2.543, 7.952, 17.335], [4.067, 6.006, 23.454], [8.026, 7.758, 23.085], [1.31, 7.758, 21.695], [2.773, 4.256, 23.085], [6.874, 2.51, 23.512], [6.557, 7.757, 21.697], [5.437, 2.51, 21.985], [6.876, 9.507, 23.512], [3.78, 0.885, 19.45], [5.906, 2.307, 16.202], [5.438, 9.507, 21.986], [8.071, 9.577, 19.643], [7.521, 0.854, 17.956], [0.187, 2.509, 21.982], [2.546, 4.774, 17.4], [8.024, 4.259, 23.085], [1.301, 0.758, 21.694], [9.243, 4.091, 19.507], [0.189, 6.009, 21.985], [8.003, 2.487, 19.738], [6.654, 9.452, 18.25], [4.032, 7.764, 21.504], [4.064, 2.508, 23.454], [7.522, 8.904, 16.514], [6.59, 6.117, 14.293], [10.402, 6.013, 15.893], [9.242, 8.044, 12.08], [-0.047, 0.551, 17.761], [3.725, 0.337, 13.176], [4.397, 8.281, 15.77], [4.854, -0.075, 15.084], [7.718, 0.394, 14.094], [1.817, 6.298, 12.938], [5.147, 7.959, 17.811], [5.494, 7.906, 13.831], [4.057, 4.081, 15.808], [8.413, 4.063, 11.446], [0.541, 2.46, 15.603], [7.603, 6.095, 16.196], [7.653, 4.428, 18.236], [10.272, 5.903, 12.063]]}, "notes_on_the_results": {"known_limit": "Where our DFT code holds a lanthanide's 4f shell in the core, it uses pslibrary's PAW files with an added f projector. That projector was set by agreement with VASP, so a repeat in VASP isn't wholly independent. "}, "run_times": ["melt and quench of 2 cells with the learned potential PET-MAD, 64 runs (162 atoms): 1,912 to 5,877 s each on 4 vCPUs (AMD EPYC, Intel Xeon).", "r²SCAN relaxation in our DFT code, 126 runs (162 atoms): 134 to 1,678 s each on 16 vCPUs (AMD EPYC, Intel Xeon).", "HSE06 single point in our DFT code, 4 runs (162 atoms): 499 to 772 s each on 16 vCPUs (AMD EPYC)."]}